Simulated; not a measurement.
{"formula": "B4C", "space_group": "R-3m", "property": "relaxed structure and ground state", "method": {"name": "RPBE", "program": "dft", "in_general": "The crystal is relaxed with density functional theory in a plane-wave PAW code, using RPBE, a GGA functional, with spin. DFT starts from a learned potential's guess (PET-MAD or PET-OMat) where that lies near the starting structure, and from the starting structure too where the guess goes far. A few collinear magnetic orders are tried wherever a moment survives, and the relaxation keeps the starting symmetry unless such an order lowers it. All this is at 0 K, for perfectly ordered crystals, without zero-point energy, spin–orbit coupling, a Hubbard U or long-range dispersion forces.", "caveats": ["This is the ideal B₁₂(CCC) structure that was first published. Real boron carbide has mostly B₁₁C icosahedra and C–B–C chains, and a model of that is calculated apart."]}, "structure": {"cell": {"a": 5.676, "c": 12.182}, "sites": [["B", "18h", 0.108, 0.892, 0.3861], ["B", "18h", 0.166, 0.834, 0.1405], ["C", "3a", 0, 0, 0], ["C", "6c", 0, 0, 0.1099]], "relaxed_in": "RPBE", "starting_structure": "a calculated one from the Materials Project", "before_relaxation": {"space_group": "R-3m", "cell": {"a": 5.634, "c": 12.077}, "sites": [["B", "18h", 0.108, 0.892, 0.3861], ["B", "18h", 0.1659, 0.8341, 0.1405], ["C", "3a", 0, 0, 0], ["C", "6c", 0, 0, 0.1099]]}}, "values": {"volume_Å3_per_atom": 7.55, "density_g_per_cm3": 2.43, "formation_energy_eV_per_atom": -0.024, "band_gap_eV": 1.53, "least_direct_gap_eV": 1.57, "magnetic_order": "none"}, "notes_on_the_results": {"notes": ["Relaxed B₄C: space group R-3m, 15 atoms in the primitive cell, 7.55 Å³ per atom, 2.43 g/cm³", "Neighbours: B1 has 6 B (1 at 1.73, 3 at 1.80 and 2 at 1.84 Å). B2 has 1 C at 1.67 Å and 5 B (2 at 1.76 and 3 at 1.80 Å). C1 has 2 C at 1.34 Å (180° apart). C2 has 1 C at 1.34 Å and 3 B at 1.67 Å.", "Formation energy: −0.024 eV per atom, from α-rhombohedral B (space group R-3m) and graphite (space group P6_3/mmc).", "Magnetism: no moments survive from a start with parallel spins.", "Band gap (RPBE): 1.53 eV, indirect, from a point near k = (0.33, 0, 0.29) to a point near k = (0.54, 0, 0.17). At their nearest, the two edges' k-points lie 0.28 Å⁻¹ apart. The least direct gap is 1.57 eV, at the zone-boundary point k = (0.5, 0, 0.5). Here k is in the reciprocal axes of the conventional cell."]}, "run_times": {"this_calculation": ["The learned potential PET-MAD, first guess at the structure, which DFT may not use (15 atoms): 11 s on 4 vCPUs (AMD EPYC).", "RPBE single point, 2 runs (15 atoms): 3 s (7×7×7 k-mesh) and 4 s (80 k-points, spin-polarised) on 4 vCPUs (Intel Xeon).", "RPBE relaxation (15 atoms, 80 k-points, 6 steps): 5 s on 4 vCPUs (Intel Xeon).", "RPBE single point with band energies, 3 runs (15 atoms, 80 k-points): from 2 s (bands at 15 k-points) to 5 s (bands at 27 k-points) on 4 vCPUs (Intel Xeon), summing to 11 s.", "Together these used 2.3 vCPU-minutes."]}}